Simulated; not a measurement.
{"series": "Guests put into the same voids of amorphous TaB₂, in which only the guest changes", "guest": "Ir", "host": "amorphous TaB₂", "what": "One extra Ir atom, put in turn into each cell's roomiest void and the roomiest that lies 4.5 Å or more from that, and the lowest way that was found out of the place in which it comes to rest. That can be the site of a host atom, which it has pushed away. These are single hops, often uphill or with neighbours moving too, and not a path across the film.", "method": "Plane-wave PAW DFT in our DFT code, in neutral cells at the host's own lattice, with a Gaussian smearing of 0.1 eV and no vibrational terms. r²SCAN relaxed the atoms to about 0.025 eV/Å, and ran climbing-image elastic bands to 0.06, at the one k-point (¼, ¼, ¼) and without the program's default test that a top has only one unstable direction. Its energies are single points with a search for lower electronic states, on a shifted 2×2×2 mesh, with a smooth cutoff centred on 570 eV, and are extrapolated to no smearing. PBEsol and RPBE have the same structures, scaled to the host's volume in that functional, with no relaxation or search of their own, so a very low barrier can come out negative. They start from r²SCAN's state, or for a foreign guest from V to Ni afresh, with a moment on it.", "search": "The learned potential PET-MAD-S 1.6 let the guest fall, up to six times, to any lower state that it found within 2 Å or behind a barrier under 0.3 eV. It then pulled it in up to 16 directions until it rested in a well 2 Å or more away, and relaxed up to six of those paths. r²SCAN ran up to four of the lowest. From r²SCAN's start, another learned potential then made bands to up to 32 points around the guest, and r²SCAN ran up to three of the lowest. Where r²SCAN met a lower start, both searches proposed again from there, for up to six rounds in all. r²SCAN's lowest band from the last start that moves the guest 1.8 Å or more is given, with any that ends in a well preferred.", "definitions": "The solution energy is the cell's with the guest, less the host's and that of an atom of the guest's element. Where the host relaxed to a lower state once the guest was taken out, that state is the reference (host_settled_by_eV). The barrier is the path's top over its start, and the top over the element is the sum of those two. Any settling of the glass along the path counts in its top and end. An element's reference is its crystal, relaxed in each functional: face-centred cubic Ir. A rate is (kT/h) exp(−barrier/kT), with that prefactor assumed, for a guest that is already at the start. It ignores the hop back, and so is no rate of diffusion. Neighbours lie within 0.45 Å of the sum of the two covalent radii. Charges and volumes are Bader's, and are null where the program warned of unstable basins at or beside the guest, and for Be, whose charges proved erratic. Moments are Hirshfeld's, and in a host that is otherwise no magnet a small one on the cell alone may be an artefact. atoms_near lists those within 3.6 Å of the guest, by their x, y and z from it in Å. band is at the one k-point, and gives each image's distance of the guest from its start in Å, and its energy in eV. Of the other bands, an unfinished one was usually stopped as too high, so its top is no saddle, and one to no well ends under 0.05 eV below its top. band's_warnings are the program's own codes. estimated_change_at_a_relaxed_volume_eV comes from the pressures and the bulk modulus, and isn't included in any value.", "lab_check": "This missed its check. It rests on three loose measurements of Cu's activation energy, with a mark of 25% on average. The last probably includes the energy of solution, and our mean top over the element is 58% under it. We found no value that we could use for amorphous Ta–N, Ta–Si–N, Ti–Si–N, W–N or a carbide. In 32 scored cases in metallic glasses the same barrier was on average 53% off, and too low in all. So these single hops' barriers and rates shouldn't be taken for those of long-range diffusion. No solution energy was checked.", "known_errors": "Sites differ, so in nitrides and carbides a case's mean solution energy has a standard error of about 0.24 eV (34% of its typical size), and its mean barrier one of 0.23 eV (18%). In other hosts those are 0.16 eV (26%) and 0.18 eV (16%). A missed path leaves a barrier too high, and a missed site leaves a solution energy too high and usually its barrier too low. A settling of the glass that no run exposed counts as binding, and leaves a solution energy too low. The later rounds of the search lowered the first round's top by over 0.1 eV in 161 of 791 voids. In 5% of hops the motion across the top is chiefly the host's, so the barrier of the guest's own step may differ. In 15 cases, a search twice as hard from another seed moved 90 solution energies by a mean of 0.24 eV (31% of their mean size): 22 down and 14 up by over 0.1 eV, and at worst by 2.0. It moved 88 barriers by a mean of 0.29 eV (22% of their mean size): 22 down and 24 up by over 0.1 eV, and at worst by 2.5. It moved those 15 cases' mean barriers by a mean of 0.16 eV (12% of their mean size). Going from the one k-point to the mesh moved 1309 barriers of voids and vacancies by a mean of 0.05 eV (5% of their mean size), and a 3×3×3 mesh then moved 16 voids' barriers by a mean of 0.02 eV (1% of their mean size). VASP's r²SCAN, on the same structures, differed from 23 barriers by a mean of 0.005 eV (0.5% of their mean size). The test of a top's order left 13 voids' barriers unchanged, 12 of them in metallic glasses. Three more, in trial cells of nitrides, gave no comparison, as the repeat found a lower start. No larger cell was tried.", "the_host": {"cells": "3 periodic cells with no surface, chosen from four or five for a low energy and no strong Bragg peak, though so small a cell can be partly ordered or demixed. Learned potentials quenched them from the melt (NEP89, under 1 GPa, at about 40 K/ps). The learned PET-MAD-S 1.6 annealed each briefly and kept whichever of 520 or more local disturbances, swaps of unlike atoms among them, lowered it, and r²SCAN relaxed it to about zero stress. Such a glass can still settle further, and a deposited film can be more porous, less pure or crystalline.", "atoms_in_a_cell": {"B": 80, "Ta": 40}, "in_r²SCAN_without_spin": {"density_g_cm3": 11.28, "one_cell's_rough_bulk_modulus_GPa": 250, "states_at_the_Fermi_level_per_eV_and_atom": 0.24, "mean_Bader_charges_e": {"B": -0.72, "Ta": 1.44}}}, "over_the_voids": {"solution_energy_eV": {"count": 6, "mean": {"r²SCAN": 0.25, "PBEsol": 0.01, "RPBE": 0.22}, "r²SCAN's_range": [-0.91, 0.64], "r²SCAN's_standard_error": 0.24, "methods'_agreement_beyond_0.05_eV": {"on_each_member's_sign": {"agree": 4, "disagree": 0, "too_close_to_tell": 2}, "on_each_pair's_order": {"agree": 11, "disagree": 0, "too_close_to_tell": 4}}}, "barrier_eV": {"count": 6, "mean": {"r²SCAN": 1.82, "PBEsol": 1.87, "RPBE": 1.72}, "r²SCAN's_range": [1.04, 2.67], "r²SCAN's_standard_error": 0.28, "methods'_agreement_beyond_0.05_eV": {"on_each_member's_sign": {"agree": 6, "disagree": 0}, "on_each_pair's_order": {"agree": 14, "disagree": 0, "too_close_to_tell": 1}}}, "top_over_the_element_eV": {"count": 6, "mean": {"r²SCAN": 2.07, "PBEsol": 1.88, "RPBE": 1.94}, "r²SCAN's_range": [1.18, 3.06], "r²SCAN's_standard_error": 0.29, "methods'_agreement_beyond_0.05_eV": {"on_each_member's_sign": {"agree": 6, "disagree": 0}, "on_each_pair's_order": {"agree": 15, "disagree": 0}}}}, "voids": [{"cell": 1, "doubts": ["Some of these results are doubtful; see the notes after them."], "solution_energy_eV": {"r²SCAN": 0.61, "PBEsol": 0.27, "RPBE": 0.5}, "barrier_eV": {"r²SCAN": 2.01, "PBEsol": 2.27, "RPBE": 1.98}, "top_over_the_element_eV": {"r²SCAN": 2.62, "PBEsol": 2.54, "RPBE": 2.48}, "end_over_start_eV": {"r²SCAN": 1.62, "PBEsol": 1.75, "RPBE": 1.6}, "log10_of_the_hop's_rate_per_s": {"100 °C": {"r²SCAN": -14.3, "PBEsol": -17.8, "RPBE": -13.9, "spread": 3.9}, "400 °C": {"r²SCAN": -1.9, "PBEsol": -3.9, "RPBE": -1.7, "spread": 2.2}}, "in_r²SCAN": {"start's_distance_from_the_void_Å": 0.5, "at_the_start": {"neighbours": {"B": {"count": 8, "shortest_Å": 2.12, "mean_Å": 2.25}, "Ta": {"count": 7, "shortest_Å": 2.67, "mean_Å": 3.06}}, "charge_e": -0.56, "volume_Å³": 15.3, "moment_μB": 0.0}, "host_atoms_displaced_over_1_Å_at_the_start": {}, "rise_in_the_cell's_pressure_on_insertion_GPa": 1.92, "estimated_change_at_a_relaxed_volume_eV": {"solution_energy": -0.05, "barrier": -0.11}, "at_the_top": {"neighbours": {"B": {"count": 3, "shortest_Å": 1.99, "mean_Å": 2.23}, "Ta": {"count": 6, "shortest_Å": 2.61, "mean_Å": 2.8}}, "charge_e": -1.17, "volume_Å³": 19.4, "moment_μB": 0.0, "atoms_near": "B 0.65 1.88 0.12; B 0.78 0.82 2.00; B -1.79 -0.19 -1.61; Ta -0.48 -1.20 2.26; Ta 0.26 -1.10 -2.41; Ta -1.94 -1.93 -0.18; Ta -0.58 2.01 -1.78; Ta 1.46 -2.34 0.09; B 0.69 2.57 1.66; B -2.73 1.45 0.63; B -2.84 -0.05 1.38; B 1.40 0.98 -2.79; Ta 2.96 -0.05 -1.40; B 1.88 2.16 -1.63; B -0.26 -3.19 -1.27; B -2.69 2.10 -0.89; B 3.35 -1.02 0.64; B -1.54 0.32 -3.21"}, "moving_most_across_the_top": "B, 2.0 Å from the guest", "at_the_end": {"neighbours": {"B": {"count": 5, "shortest_Å": 2.11, "mean_Å": 2.26}, "Ta": {"count": 7, "shortest_Å": 2.63, "mean_Å": 2.96}}, "charge_e": -0.95, "volume_Å³": 18.2, "moment_μB": 0.0}, "jump_Å": 2.52, "neighbours_left_behind": 9, "other_atoms_that_moved_over_1_Å": ["B 2.3", "B 1.8", "B 1.5", "B 1.4"], "band": [[0.0, 0.0], [1.0, 0.25], [1.2, 0.95], [1.4, 1.06], [1.3, 0.47], [1.8, 0.84], [1.8, 1.28], [2.1, 1.99], [1.6, 0.89], [1.9, 1.47], [2.5, 1.65]], "band's_warnings": ["neb_end_point"], "other_bands'_tops_eV": ["2.42", "2.96 (unfinished)", "3.14 (unfinished)", "3.90 (unfinished)", "4.01 (unfinished)"], "moved_with_spin": false, "rise_in_the_cell's_pressure_from_start_to_top_GPa": 1.48}, "notes_on_the_results": {"doubts": ["The motion across the top is chiefly that of other atoms, so the barrier of the hopping atom's own step may differ."]}}, {"cell": 1, "solution_energy_eV": {"r²SCAN": 0.49, "PBEsol": -0.02, "RPBE": 0.42}, "barrier_eV": {"r²SCAN": 1.11, "PBEsol": 1.1, "RPBE": 0.99}, "top_over_the_element_eV": {"r²SCAN": 1.59, "PBEsol": 1.08, "RPBE": 1.41}, "end_over_start_eV": {"r²SCAN": 0.62, "PBEsol": 1.0, "RPBE": 0.65}, "log10_of_the_hop's_rate_per_s": {"100 °C": {"r²SCAN": -2.0, "PBEsol": -2.0, "RPBE": -0.4, "spread": 1.6}, "400 °C": {"r²SCAN": 4.9, "PBEsol": 4.9, "RPBE": 5.8, "spread": 0.9}}, "in_r²SCAN": {"start's_distance_from_the_void_Å": 0.7, "at_the_start": {"neighbours": {"B": {"count": 9, "shortest_Å": 2.08, "mean_Å": 2.31}, "Ta": {"count": 6, "shortest_Å": 2.78, "mean_Å": 2.93}}, "charge_e": -0.66, "volume_Å³": 15.3, "moment_μB": 0.0, "atoms_near": "B 1.75 -0.68 0.88; B 0.50 0.38 -2.03; B 0.21 -0.95 1.93; B 0.54 1.93 -0.85; B -1.42 -0.01 1.70; B -2.31 0.15 0.13; B -1.82 -0.91 -1.29; B -0.59 -2.20 -1.25; B -0.09 0.82 2.54; Ta -1.26 2.29 0.94; Ta 2.57 0.52 -1.05; Ta -1.54 1.43 -2.05; Ta -1.92 -2.10 0.74; Ta 1.63 2.09 1.40; Ta 1.19 -2.88 0.12; B 1.49 -0.82 -2.72; B 0.86 -2.48 -2.24; B 3.19 0.04 1.33; B 3.18 -1.45 0.24; B -0.10 -2.58 2.38"}, "host_atoms_displaced_over_1_Å_at_the_start": {}, "rise_in_the_cell's_pressure_on_insertion_GPa": 1.08, "estimated_change_at_a_relaxed_volume_eV": {"solution_energy": -0.01, "barrier": -0.02}, "at_the_top": {"neighbours": {"B": {"count": 7, "shortest_Å": 2.07, "mean_Å": 2.3}, "Ta": {"count": 6, "shortest_Å": 2.65, "mean_Å": 2.99}}, "charge_e": -0.6, "volume_Å³": 16.1, "moment_μB": 0.0, "atoms_near": "B -0.49 -1.21 1.60; B -1.91 -0.01 1.14; B -0.56 0.91 1.98; B -0.08 1.89 -1.24; B -0.18 0.39 -2.28; B 2.15 -1.22 -0.22; B 2.33 0.16 0.93; Ta 1.93 0.78 -1.64; Ta 1.13 2.29 0.99; B -2.80 0.16 -0.41; Ta -1.79 2.26 0.46; Ta 0.52 -2.88 -0.37; B -1.20 -2.21 -1.80; B -2.36 -0.87 -1.83; Ta -2.44 -2.08 0.18; B 0.86 -0.69 -3.14; B 0.13 -1.14 3.21; B -0.91 -2.84 1.75; Ta 2.02 -1.94 2.07; B -2.29 1.08 2.49; B 1.32 3.17 -0.99"}, "moving_most_across_the_top": "the guest", "at_the_end": {"neighbours": {"B": {"count": 7, "shortest_Å": 2.05, "mean_Å": 2.28}, "Ta": {"count": 5, "shortest_Å": 2.64, "mean_Å": 2.76}}, "charge_e": -0.75, "volume_Å³": 16.3, "moment_μB": 0.0}, "jump_Å": 2.55, "neighbours_left_behind": 9, "other_atoms_that_moved_over_1_Å": ["B 2.0", "B 2.0", "B 1.5", "B 1.5"], "band": [[0.0, 0.0], [0.2, 0.62], [0.2, 0.86], [0.1, 0.39], [0.8, 1.16], [1.4, 0.67], [1.8, 0.65], [2.0, 1.11], [2.0, 0.6], [2.1, 0.81], [2.5, 0.63]], "band's_warnings": ["neb_end_point"], "other_bands'_tops_eV": ["1.86 (unfinished)", "2.84 (unfinished)", "4.00 (unfinished)", "4.93 (unfinished)"], "moved_with_spin": false, "rise_in_the_cell's_pressure_from_start_to_top_GPa": 0.6}}, {"cell": 2, "solution_energy_eV": {"r²SCAN": 0.64, "PBEsol": 0.39, "RPBE": 0.57}, "barrier_eV": {"r²SCAN": 1.59, "PBEsol": 1.72, "RPBE": 1.51}, "top_over_the_element_eV": {"r²SCAN": 2.23, "PBEsol": 2.11, "RPBE": 2.08}, "end_over_start_eV": {"r²SCAN": 1.28, "PBEsol": 1.41, "RPBE": 1.19}, "log10_of_the_hop's_rate_per_s": {"100 °C": {"r²SCAN": -8.6, "PBEsol": -10.4, "RPBE": -7.5, "spread": 2.9}, "400 °C": {"r²SCAN": 1.3, "PBEsol": 0.3, "RPBE": 1.8, "spread": 1.5}}, "in_r²SCAN": {"start's_distance_from_the_void_Å": 0.3, "at_the_start": {"neighbours": {"B": {"count": 7, "shortest_Å": 2.09, "mean_Å": 2.23}, "Ta": {"count": 5, "shortest_Å": 2.63, "mean_Å": 2.74}}, "charge_e": -1.07, "volume_Å³": 15.9, "moment_μB": 0.0}, "host_atoms_displaced_over_1_Å_at_the_start": {}, "rise_in_the_cell's_pressure_on_insertion_GPa": 2.58, "estimated_change_at_a_relaxed_volume_eV": {"solution_energy": -0.11, "barrier": -0.13}, "at_the_top": {"neighbours": {"B": {"count": 5, "shortest_Å": 2.06, "mean_Å": 2.15}, "Ta": {"count": 8, "shortest_Å": 2.51, "mean_Å": 3.14}}, "charge_e": -0.92, "volume_Å³": 17.8, "moment_μB": 0.0, "atoms_near": "B 0.93 1.83 -0.12; B -1.29 -0.76 1.43; B 0.10 -1.91 0.84; B -0.02 1.47 -1.67; B -2.15 0.41 0.67; Ta 1.45 -0.76 -1.90; Ta -0.58 1.78 1.82; B -2.83 -0.23 -0.89; Ta -1.31 -2.55 -0.92; B 1.03 -2.92 -0.32; B -0.02 3.05 -0.86; B -1.57 -2.38 1.56; Ta 0.29 -1.14 3.08; Ta -2.39 2.07 -1.03; Ta 3.22 1.07 0.35; Ta -1.62 0.04 -3.04; B 2.40 0.23 2.47; Ta 2.65 -1.89 1.32; B 0.63 1.20 -3.25"}, "moving_most_across_the_top": "the guest", "at_the_end": {"neighbours": {"B": {"count": 5, "shortest_Å": 2.08, "mean_Å": 2.15}, "Ta": {"count": 5, "shortest_Å": 2.61, "mean_Å": 2.66}}, "charge_e": -1.2, "volume_Å³": 16.7, "moment_μB": 0.0}, "jump_Å": 2.25, "neighbours_left_behind": 6, "other_atoms_that_moved_over_1_Å": ["B 2.2", "B 1.3", "B 1.3", "B 1.2", "B 1.0"], "band": [[0.0, 0.0], [0.1, 0.35], [0.1, 0.35], [0.1, 0.42], [0.1, 0.32], [0.1, 1.2], [0.1, 0.84], [0.2, 0.27], [0.7, 1.47], [2.2, 0.06], [2.2, 1.18]], "band's_warnings": ["neb_end_point"], "other_bands'_tops_eV": ["2.79", "1.63 (unfinished)", "2.79 (unfinished)", "4.11 (unfinished)"], "moved_with_spin": false, "rise_in_the_cell's_pressure_from_start_to_top_GPa": 1.28}}, {"cell": 2, "solution_energy_eV": {"r²SCAN": 0.56, "PBEsol": 0.37, "RPBE": 0.58}, "barrier_eV": {"r²SCAN": 2.5, "PBEsol": 2.43, "RPBE": 2.34}, "top_over_the_element_eV": {"r²SCAN": 3.06, "PBEsol": 2.81, "RPBE": 2.93}, "end_over_start_eV": {"r²SCAN": 1.38, "PBEsol": 1.52, "RPBE": 1.35}, "log10_of_the_hop's_rate_per_s": {"100 °C": {"r²SCAN": -20.9, "PBEsol": -20.0, "RPBE": -18.7, "spread": 2.2}, "400 °C": {"r²SCAN": -5.6, "PBEsol": -5.1, "RPBE": -4.4, "spread": 1.2}}, "in_r²SCAN": {"start's_distance_from_the_void_Å": 0.8, "at_the_start": {"neighbours": {"B": {"count": 5, "shortest_Å": 2.11, "mean_Å": 2.24}, "Ta": {"count": 7, "shortest_Å": 2.49, "mean_Å": 2.91}}, "charge_e": -0.99, "volume_Å³": 16.9, "moment_μB": 0.0, "atoms_near": "B -0.55 1.16 -1.67; B -0.74 2.00 0.45; B 0.41 -0.19 2.15; B 1.61 -1.06 1.19; B -0.42 -1.89 -1.49; Ta -1.10 -1.99 1.03; Ta 1.90 1.40 1.11; Ta 1.67 1.02 -1.95; Ta -2.35 -0.37 -1.51; B 0.77 -1.18 -2.48; B -1.81 2.16 -0.98; Ta 1.73 -2.46 -0.61; Ta -2.72 1.01 1.03; B -0.26 0.23 -3.12; B -1.85 -0.37 2.63; B -1.23 2.53 2.03; B 1.05 -2.44 2.25; B 3.28 -0.51 1.17; Ta 0.35 3.33 -1.15; B 0.12 3.31 1.25; B -0.30 -3.46 -0.81"}, "host_atoms_displaced_over_1_Å_at_the_start": {"B": 4}, "rise_in_the_cell's_pressure_on_insertion_GPa": 2.71, "estimated_change_at_a_relaxed_volume_eV": {"solution_energy": -0.12, "barrier": -0.03}, "at_the_top": {"neighbours": {"B": {"count": 5, "shortest_Å": 2.13, "mean_Å": 2.29}, "Ta": {"count": 6, "shortest_Å": 2.6, "mean_Å": 2.88}}, "charge_e": -0.83, "volume_Å³": 17.2, "moment_μB": 0.0}, "moving_most_across_the_top": "the guest", "at_the_end": {"neighbours": {"B": {"count": 4, "shortest_Å": 2.15, "mean_Å": 2.23}, "Ta": {"count": 7, "shortest_Å": 2.44, "mean_Å": 2.8}}, "charge_e": -1.09, "volume_Å³": 17.7, "moment_μB": 0.0}, "jump_Å": 3.32, "neighbours_left_behind": 8, "other_atoms_that_moved_over_1_Å": ["B 2.0", "B 1.7", "Ta 1.7", "Ta 1.1", "B 1.1"], "band": [[0.0, 0.0], [0.0, 1.91], [0.1, 0.83], [0.4, 0.96], [1.3, 2.36], [2.1, 2.05], [2.1, 1.77], [2.4, 2.02], [3.0, 2.22], [3.4, 1.87], [3.3, 1.26]], "other_bands'_tops_eV": ["3.11", "3.06 (unfinished)", "3.97 (unfinished)", "4.18 (unfinished)", "4.35 (unfinished)"], "proposed_paths_that_gave_no_band": 1, "moved_with_spin": false, "rise_in_the_cell's_pressure_from_start_to_top_GPa": 0.3}}, {"cell": 3, "solution_energy_eV": {"r²SCAN": 0.13, "PBEsol": 0.01, "RPBE": 0.15}, "barrier_eV": {"r²SCAN": 1.04, "PBEsol": 0.99, "RPBE": 0.97}, "top_over_the_element_eV": {"r²SCAN": 1.18, "PBEsol": 1.0, "RPBE": 1.12}, "end_over_start_eV": {"r²SCAN": 0.45, "PBEsol": 0.26, "RPBE": 0.24}, "log10_of_the_hop's_rate_per_s": {"100 °C": {"r²SCAN": -1.2, "PBEsol": -0.5, "RPBE": -0.2, "spread": 1.0}, "400 °C": {"r²SCAN": 5.3, "PBEsol": 5.7, "RPBE": 5.9, "spread": 0.6}}, "in_r²SCAN": {"start's_distance_from_the_void_Å": 0.7, "at_the_start": {"neighbours": {"B": {"count": 7, "shortest_Å": 2.08, "mean_Å": 2.22}, "Ta": {"count": 6, "shortest_Å": 2.69, "mean_Å": 2.82}}, "charge_e": -0.96, "volume_Å³": 16.7, "moment_μB": 0.0, "atoms_near": "B -2.02 -0.08 -0.46; B 1.31 0.37 1.61; B 1.02 -1.11 -1.54; B -0.56 0.64 2.03; B 1.87 -1.03 0.76; B 0.94 -2.16 -0.11; B -1.93 -0.67 1.24; Ta -1.28 -2.11 -1.08; Ta 2.52 0.87 -0.57; Ta -0.94 0.76 -2.47; Ta 0.05 -1.69 2.23; Ta 0.72 2.50 1.23; Ta -2.34 1.74 0.99; B 0.08 -1.66 -2.89; B -1.01 3.24 -0.47; B -3.12 0.89 -1.22; B 0.01 -3.54 0.21"}, "host_atoms_displaced_over_1_Å_at_the_start": {}, "rise_in_the_cell's_pressure_on_insertion_GPa": 2.71, "estimated_change_at_a_relaxed_volume_eV": {"solution_energy": -0.11, "barrier": 0.0}, "at_the_top": {"neighbours": {"B": {"count": 6, "shortest_Å": 2.15, "mean_Å": 2.27}, "Ta": {"count": 6, "shortest_Å": 2.56, "mean_Å": 2.86}}, "charge_e": -0.85, "volume_Å³": 17.0, "moment_μB": 0.0}, "moving_most_across_the_top": "B, 2.3 Å from the guest", "at_the_end": {"neighbours": {"B": {"count": 4, "shortest_Å": 2.1, "mean_Å": 2.27}, "Ta": {"count": 8, "shortest_Å": 2.63, "mean_Å": 2.83}}, "charge_e": -1.22, "volume_Å³": 17.5, "moment_μB": 0.0}, "jump_Å": 2.23, "neighbours_left_behind": 6, "other_atoms_that_moved_over_1_Å": ["B 1.9", "B 1.7", "B 1.5", "Ta 1.3"], "band": [[0.0, 0.0], [0.5, 0.33], [0.8], [1.1, 1.08], [1.1, 1.09], [1.1, 1.1], [1.4, 1.3], [1.8, 1.04], [2.1, 0.68], [2.3, 0.84], [2.2, 0.53]], "other_bands'_tops_eV": ["1.97 (unfinished)", "2.06 (unfinished)", "2.10 (unfinished)", "2.10 (unfinished)", "2.49 (unfinished)"], "moved_with_spin": false, "rise_in_the_cell's_pressure_from_start_to_top_GPa": -0.06}}, {"cell": 3, "took_the_site_of_a_host_atom": "B", "solution_energy_eV": {"r²SCAN": -0.91, "PBEsol": -0.98, "RPBE": -0.92}, "barrier_eV": {"r²SCAN": 2.67, "PBEsol": 2.69, "RPBE": 2.53}, "top_over_the_element_eV": {"r²SCAN": 1.75, "PBEsol": 1.71, "RPBE": 1.61}, "end_over_start_eV": {"r²SCAN": 2.15, "PBEsol": 2.22, "RPBE": 2.07}, "log10_of_the_hop's_rate_per_s": {"100 °C": {"r²SCAN": -23.1, "PBEsol": -23.5, "RPBE": -21.3, "spread": 2.2}, "400 °C": {"r²SCAN": -6.8, "PBEsol": -7.0, "RPBE": -5.8, "spread": 1.2}}, "in_r²SCAN": {"start's_distance_from_the_void_Å": 2.3, "at_the_start": {"neighbours": {"B": {"count": 4, "shortest_Å": 2.1, "mean_Å": 2.27}, "Ta": {"count": 8, "shortest_Å": 2.61, "mean_Å": 2.94}}, "charge_e": -1.0, "volume_Å³": 18.0, "moment_μB": 0.0, "atoms_near": "B 1.58 1.20 -0.67; B 0.20 0.97 -2.01; B -0.90 -0.33 -2.13; B -0.33 -2.33 0.41; Ta -2.27 1.04 -0.73; Ta 1.31 -2.09 -1.21; Ta 0.56 -1.45 2.30; B 2.49 -0.08 -1.39; Ta 0.72 2.25 1.66; Ta 2.76 -0.04 0.94; B -1.84 -2.04 1.08; B -2.84 -0.80 0.46; Ta -1.83 0.87 2.28; B -1.38 2.73 0.68; Ta -1.94 -2.23 -1.24; Ta 0.19 3.11 -1.08; B 1.55 0.55 2.88"}, "host_atoms_displaced_over_1_Å_at_the_start": {"B": 5}, "rise_in_the_cell's_pressure_on_insertion_GPa": 3.21, "estimated_change_at_a_relaxed_volume_eV": {"solution_energy": -0.15, "barrier": -0.1}, "at_the_top": {"neighbours": {"B": {"count": 3, "shortest_Å": 2.15, "mean_Å": 2.2}, "Ta": {"count": 6, "shortest_Å": 2.5, "mean_Å": 2.86}}, "charge_e": -1.08, "volume_Å³": 19.5, "moment_μB": 0.0}, "moving_most_across_the_top": "the guest", "at_the_end": {"neighbours": {"B": {"count": 5, "shortest_Å": 2.1, "mean_Å": 2.19}, "Ta": {"count": 7, "shortest_Å": 2.54, "mean_Å": 2.93}}, "charge_e": -1.09, "volume_Å³": 19.0, "moment_μB": 0.0}, "jump_Å": 2.34, "neighbours_left_behind": 6, "other_atoms_that_moved_over_1_Å": ["B 2.2", "B 1.2"], "band": [[0.0, 0.0], [0.3, 0.21], [0.3, 1.14], [0.4, 1.11], [0.5, 0.7], [0.5, 0.77], [0.5, 0.83], [0.6, 0.88], [0.9, 1.4], [1.6, 2.5], [2.3, 1.95]], "other_bands'_tops_eV": ["3.16", "4.60 (unfinished)", "5.10 (unfinished)", "4.39 (unfinished)"], "moved_with_spin": false, "rise_in_the_cell's_pressure_from_start_to_top_GPa": 0.95}}], "run_times": ["a search for paths on the learned potential PET-MAD-S 1.6 (121 atoms): 5,732 s on 16 vCPUs (AMD EPYC).", "r²SCAN relaxations and elastic bands in our DFT code, for a guest in a void, 17 runs (121 atoms): 23 to 109 s each on one H200.", "searches for saddles and their ends with a learned potential, and not DFT, 8 runs (121 atoms): 95 to 208 s each on one shared H100.", "searches for lower electronic states, and single points in r²SCAN, PBEsol and RPBE, in our DFT code, 6 runs (121 atoms): 72 to 98 s each on one H200.", "a search for paths on the learned potential PET-MAD-S 1.6, 3 runs (121 atoms): 2,888 to 3,603 s each on 4 vCPUs (AMD EPYC).", "r²SCAN relaxation of an element's crystal in our DFT code (1 atoms): 9 s on 8 vCPUs (AMD EPYC).", "PBEsol relaxation of an element's crystal in our DFT code (1 atoms): 7 s on 8 vCPUs (AMD EPYC).", "RPBE relaxation of an element's crystal in our DFT code (1 atoms): 7 s on 8 vCPUs (AMD EPYC).", "searches for lower electronic states, and single points in r²SCAN, PBEsol and RPBE, in our DFT code, 3 runs (120 atoms): 860 to 870 s each on 16 vCPUs (AMD EPYC)."]}